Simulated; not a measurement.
{"formula": "Na2MoBr6", "space_group": "R-3", "property": "refractive index and optical absorption", "method": {"name": "r²SCAN+U+rVV10 by independent particles, moved to HSE06's gap, without excitons, local fields, phonons or spin–orbit coupling", "program": "dft", "known_error": "We have no test on magnets, and in our tests on 54 other crystals with direct gaps over 1.2 eV, it missed the refractive index measured below the gap by 3% on average."}, "notes": ["In a magnet one shift for all transitions is crude, and those within an ion's own shell, which colour many such crystals, are missing. Local fields would lower the index and the absorption most for light polarised perpendicular to its layers. In our tests on four layered semiconductors, that index less the one within the layers was 0.2 to 0.6 too high, so a large birefringence may be half the real one, and a small one many times too small or of the wrong sign.", "The onsets share the error of HSE06's gap. In our one test on a magnet of a 4d or 5d metal HSE06's gap was about 2 eV wider than the measured one, and in 44 magnetic insulators of 3d metals it missed by 0.7 eV on average.", "The remaining notes are on the crystal's structure and ground state.", "r²SCAN+U+rVV10 can choose the wrong magnetic order, or give one to a crystal that really has none."], "caution": "The crystal's structure or ground state is in some doubt; see the notes after the results.", "structure": {"cell": {"a": 7.049, "c": 17.986}, "sites": [["Na", "6c", 0, 0, 0.3194], ["Mo", "3a", 0, 0, 0], ["Br", "18f", 0.0255, 0.3078, 0.0833]], "relaxed_in": "r²SCAN+U+rVV10 (U = 2.7 eV on Mo)", "starting_structure": "a calculated one, made by putting other elements into a structure from the Materials Project or the Crystallography Open Database and relaxing it with the learned potential PET-OMat"}, "values": {"refractive_index_at_long_wavelengths": 2.13, "electronic_permittivity": 4.52, "refractive_index_at_589_nm": 2.02, "refractive_index_at_589_nm_by_polarisation": {"across c": 2.07, "along c": 1.92}, "birefringence_at_long_wavelengths": 0.046, "birefringence_at_589_nm": 0.144, "abbe_number": null, "onset_of_direct_absorption_at_1_per_μm_eV": 1.45, "onset_above_band_gap_eV": 0.33, "onset_of_direct_absorption_at_10_per_μm_eV": 1.84, "direct_absorption_at_589_nm_per_μm": 13, "efficiency_of_an_ideal_solar_cell_0.5_μm_thick_by_direct_absorption_percent": 23.3}, "ground_state": {"method": "r²SCAN+U+rVV10", "program": "dft", "energy_above_hull_meV_per_atom": 49, "magnetic_order": "ferromagnetic"}, "notes_on_the_results": {"notes": ["Every transition is moved up by 0.55 eV, which makes the least direct gap 1.41 eV, as in HSE06. The band gap in HSE06 is 1.12 eV, and without phonons nothing is absorbed between the two.", "The transition across r²SCAN+U+rVV10's least direct gap, at Γ, is weak: its Kane energy 2|p|²/m is 0.32 eV, as a mean over polarisations (0.00 across c and 0.95 along c). The first transition at that point whose mean Kane energy is 1 eV or more lies 2.78 eV higher.", "Some polarisation reaches 1 per μm at 1.42 eV, and at 1.58 eV all of them do, a spread of 0.17 eV. By axis, it is first reached at 1.58 eV across c and 1.42 eV along c.", "Up to 8 eV, the mean ε₂, smoothed by 0.1 eV, has peaks of 2.3 at 1.9 eV, 4.0 at 4.5 eV, 4.1 at 5.2 eV and 3.0 at 6.1 eV.", "Light of 589 nm lies above the direct gap, so the index there is the real part of a complex one, which we haven't tested and which can change fast with the wavelength. The mean index doesn't rise from 656 nm to 486, where it is 2.21 and 1.91, so it has no Abbe number.", "Sunlight (AM1.5G) offers 43.8 mA/cm² above the band gap of 1.12 eV, of which a film 500 nm thick on a mirror, with no reflection at its front, absorbs 30.9 by direct transitions. With only the radiative loss of a perfect absorber with that gap, a film's efficiency would be 23.3%.", "The remaining notes are on the crystal's structure and ground state.", "Another structure of this formula, one from Alexandria in space group P2_1/c, lies 13 meV per atom below the crystal.", "The gap in r²SCAN+U+rVV10 may be too narrow, but a U on Mo or W can also open a gap in a crystal that is really a metal."]}, "run_times": {"this_property": ["HSE06 single point with band energies, 2 runs (9 atoms, 3×3×3 k-mesh, bands at 5 k-points, spin-polarised): 24 to 51 s each on 16 vCPUs (Intel Xeon).", "PBEsol+U single point, 4 runs (9 atoms, 2×2×2 k-mesh, spin-polarised): 5 to 10 s each on 4 vCPUs (Intel Xeon), summing to 31 s.", "PBEsol+U search for the lowest filling of the orbitals (9 atoms, 2×2×2 k-mesh, spin-polarised, light settings): 19 s on 4 vCPUs (Intel Xeon).", "r²SCAN+U+rVV10 single point with independent-particle optics (9 atoms, 256 k-points, 90 bands, k·p interpolation between the k-points, spin-polarised): 44 s on 16 vCPUs (Intel Xeon).", "r²SCAN+U+rVV10 single point with independent-particle optics (9 atoms, 256 k-points, 1 k-point for the optics, 20 empty bands, spin-polarised): 21 s on 16 vCPUs (Intel Xeon).", "Together these used 41 vCPU-minutes."]}}